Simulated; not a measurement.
{"formula": "Cs2HfCl2F4", "space_group": "C2/m", "property": "refractive index and optical absorption", "method": {"name": "r²SCAN+rVV10 by independent particles, moved to HSE06's gap, without excitons, local fields, phonons or spin–orbit coupling", "program": "dft", "known_error": "In our tests on 54 crystals with direct gaps over 1.2 eV, it missed the refractive index measured below the gap by 3% on average, while Abbe numbers were about a quarter too high, and absorption near the edge was often only half the measured."}, "notes": ["The onsets rest on HSE06's gap, which is too narrow in such halides, and leave out excitons, which lower a real edge and so take back part of that error. In our tests on five, that gap lay from 1.5 eV under the measured edge of absorption to 0.3 above it.", "The remaining notes are on the crystal's structure and ground state.", "The gap of a halide in r²SCAN+rVV10 is typically 25 to 35% too narrow, by our tests."], "caution": "Some of these results are doubtful; see the notes after them.", "values": {"refractive_index_at_long_wavelengths": 1.6, "electronic_permittivity": 2.56, "refractive_index_at_589_nm": 1.61, "refractive_index_at_589_nm_by_polarisation": {"at 26° from c": 1.58, "along b": 1.6, "at 23° from a": 1.66}, "birefringence_at_long_wavelengths": 0.07, "birefringence_at_589_nm": 0.076, "abbe_number": 60, "onset_of_direct_absorption_at_1_per_μm_eV": 7.37, "onset_above_band_gap_eV": 0.05, "onset_of_direct_absorption_at_10_per_μm_eV": 7.49, "direct_absorption_at_589_nm_per_μm": 0, "efficiency_of_an_ideal_solar_cell_0.5_μm_thick_by_direct_absorption_percent": 0.0}, "structure": {"cell": {"a": 12.27, "b": 6.645, "c": 5.251, "beta": 93.71}, "sites": [["Cs", "4i", 0.3595, 0, 0.3231], ["Hf", "2a", 0, 0, 0], ["Cl", "4i", 0.1781, 0, 0.7973], ["F", "8j", 0.0567, 0.218, 0.2321]], "relaxed_in": "r²SCAN+rVV10", "starting_structure": "a calculated one from the Alexandria database"}, "ground_state": {"method": "r²SCAN+rVV10", "program": "dft", "energy_above_hull_meV_per_atom": 57, "magnetic_order": "none"}, "notes_on_the_results": {"notes": ["Every transition is moved up by 1.05 eV, which makes the least direct gap 7.37 eV, as in HSE06. The band gap in HSE06 is 7.32 eV, and without phonons nothing is absorbed between the two.", "The transition across r²SCAN+rVV10's least direct gap, at Γ, is allowed: its Kane energy 2|p|²/m is 1.06 eV, as a mean over polarisations. Another strong transition lies only 0.15 eV higher, and isn't counted.", "Some polarisation reaches 1 per μm at 7.37 eV, and at 7.58 eV all of them do, a spread of 0.21 eV. The first polarisation lies at 21° from a and the last at 24° from c, 89° apart.", "Up to 14 eV, the mean ε₂, smoothed by 0.1 eV, has peaks of 2.3 at 7.8 eV, 4.3 at 9.9 eV and 2.3 at 12.5 eV.", "Spin–orbit coupling, which is left out, narrows the least direct gap by 0.10 eV, and may move the onsets by as much."]}, "run_times": {"this_property": ["HSE06 single point with band energies (9 atoms, 30 k-points, bands at 4 k-points): 12 s on 16 vCPUs (Intel Xeon).", "r²SCAN+rVV10 single point with independent-particle optics (9 atoms, 90 k-points, 91 bands, k·p interpolation between the k-points): 25 s on 4 vCPUs (AMD EPYC).", "r²SCAN+rVV10 single point with independent-particle optics (9 atoms, 90 k-points, 1 k-point for the optics, 31 empty bands): 14 s on 4 vCPUs (AMD EPYC).", "Together these used 5.8 vCPU-minutes."]}}